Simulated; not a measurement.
{"title": "In in place of Al, by its depth in AlN(10-10)", "sort": "surface segregation", "process": "epitaxy on AlN from the vapour, or its doping, pretreatment or contamination", "equation": "In (deep) + Al (shallow) → In (shallow) + Al (deep)", "surface": "AlN(10-10): the unreconstructed m-plane. It is clean.", "series": [{"series": "surface segregation, as the crystal changes (dopant: In; its sublattice: cation sites; face: (10-10); cover: none)", "what_changes": "the crystal", "here": "AlN"}, {"series": "surface segregation, as the dopant changes (its sublattice: cation sites; crystal: AlN; face: (10-10); cover: none)", "what_changes": "the dopant", "here": "In"}, {"series": "surface segregation, as the face changes (dopant: In; its sublattice: cation sites; crystal: AlN; cover: none)", "what_changes": "the face", "here": "(10-10)"}], "method": {"slab": "The slab has 10 atomic layers, and was built at the bulk's r²SCAN+rVV10 lattice constants. Its lowest two layers are held, as is the underside's ending of H. The top's reconstruction and cover were chosen, and weren't tested against others. The dopant was relaxed from the lattice's sites. No other form, such as an interstitial, was searched for. For this record DFT relaxed all but the 48 held atoms of the slab's 176 (Al₇₉InN₈₀H₁₆), in a periodic cell of 12.42 by 9.95 Å at 90° (1.23 nm²) that is 25 Å high.", "dft": "Plane-wave PAW DFT in our DFT code, with a cutoff of 510 eV (around which the plane waves fade out), a 2×2 mesh of k-points shifted from Γ by 0.5 and 0.5 of a step, Gaussian smearing of 0.02 eV and a dipole correction. Structures were converged on r²SCAN+rVV10's own forces, to 0.03 eV/Å unless a doubt says otherwise, by our optimiser, in which a learned potential only chooses the next point. Each energy is then a single point with a search for lower electronic states, magnetic ones included. The values in HSE06-D3(BJ), rev-vdW-DF2, RPBE and ωB97M-V are such single points on r²SCAN+rVV10's structures, and not those methods' own minima or saddles. RPBE has no dispersion term, so can put a state that dispersion binds, as it does a large adsorbed molecule, far too high.", "search": "Each slab was relaxed by DFT from the built lattice, with no search for rebuilt forms, so a lower form may exist."}, "known_errors": ["This sort of step missed our check against measurements. Against 6 measured segregation enthalpies on Si(001) and Ge(001), r²SCAN+rVV10 was off by 0.29 eV on average (53% of their mean size), and too low in 4. On the same structures the error was 0.30 eV (53%) in HSE06-D3(BJ), 0.26 eV (47%) in rev-vdW-DF2, 0.28 eV (51%) in RPBE. Of 9 differences over 0.3 eV between those cases, r²SCAN+rVV10 had the right sign in 8, and was off by 0.39 eV (72%) on average. The references are all one laboratory's, from growth that may not have reached equilibrium, and no compound was checked.", "On our structures, mostly of non-metals, VASP's single points repeated 133 of r²SCAN+rVV10's barriers to 0.008 eV on average (1% of their mean size), and 159 reaction energies to 0.012 eV (1%). A finer k-mesh moved such values by under 0.01 eV on average (under 1%), and by 0.17 eV at most.", "Segregation energies can depend more on the k-mesh than that average, where the dopant gives a carrier. A dopant can also give its carrier to the surface's own states, and its energy then needn't have levelled off by the deep reference's layer.", "Energies are electronic ones, extrapolated to no smearing, with no zero-point, thermal or entropy terms and no spin–orbit coupling. They hold for this slab and coverage, and the slab's size wasn't varied for this case."], "values": [{"quantity": "segregation energy to the top atomic layer", "definition": "The neutral slab's energy with the In atom there, less that with it in the sixth atomic layer, so it's negative where the shallower site is favoured. There is one In atom to 123 Å² of the face, so neither state is the dilute bulk's.", "eV": {"r²SCAN+rVV10": -0.73, "HSE06-D3(BJ)": -0.69, "rev-vdW-DF2": -0.81, "RPBE": -0.88, "ωB97M-V": -0.61}, "agreement": "The slab's 4 methods with dispersion agree on the sign, and span 0.20 eV, or 27% of r²SCAN+rVV10's value. RPBE, without dispersion, has the same sign as r²SCAN+rVV10."}, {"quantity": "segregation energy to the second atomic layer", "definition": "As for the value before, at this site.", "eV": {"r²SCAN+rVV10": 0.06, "HSE06-D3(BJ)": 0.06, "rev-vdW-DF2": 0.04, "RPBE": -0.03, "ωB97M-V": 0.08}, "agreement": "The slab's 4 methods with dispersion agree on the sign, and span 0.04 eV."}, {"quantity": "segregation energy to the third atomic layer", "definition": "As for the value before, at this site.", "eV": {"r²SCAN+rVV10": -0.18, "HSE06-D3(BJ)": -0.15, "rev-vdW-DF2": -0.18, "RPBE": -0.17, "ωB97M-V": -0.16}, "agreement": "The slab's 4 methods with dispersion agree on the sign, and span 0.03 eV, or 17% of r²SCAN+rVV10's value. RPBE, without dispersion, has the same sign as r²SCAN+rVV10."}, {"quantity": "segregation energy to the fourth atomic layer", "definition": "As for the value before, at this site.", "eV": {"r²SCAN+rVV10": -0.02, "HSE06-D3(BJ)": -0.02, "rev-vdW-DF2": -0.02, "RPBE": -0.03, "ωB97M-V": -0.02}, "agreement": "The slab's 4 methods with dispersion agree on the sign, and span 0.00 eV."}], "states": {"about": "All of these are r²SCAN+rVV10's, unless a key names another method. An atom's number is its place in the cell, and a bonded neighbour is any atom within about 1.3 times the sum of the covalent radii, which at a saddle can be a mere contact. A slab's gap and edges are those of the whole thin slab at its k-points, surface states and underside included, so they aren't the material's own. Those points omit Γ, so they can overstate even the slab's gap, and serve only to compare states. The dipole is the whole cell's, and is positive where its positive end is on top.", "each": [{"state": "In in the top atomic layer", "formula": "Al₇₉InN₈₀H₁₆", "forms_relaxed_by_dft": 1, "bonded_neighbours_Å": {"In2": "N6 2.03, N22 2.10, N23 2.10"}, "bader_charges_e": {"In2": 1.47}, "gap_eV": {"r²SCAN+rVV10": 2.33, "HSE06-D3(BJ)": 3.13}, "band_edges_from_the_vacuum_eV": {"r²SCAN+rVV10": {"highest_filled": -5.75, "lowest_empty": -3.43}, "HSE06-D3(BJ)": {"highest_filled": -6.21, "lowest_empty": -3.08}}, "dipole_e_Å": 1.04, "positions_Å": "In2 4.66 2.57 19.27; N6 4.66 4.61 19.22; N22 3.00 1.81 18.23; N23 6.31 1.81 18.23"}, {"state": "In in the second atomic layer", "formula": "Al₇₉InN₈₀H₁₆", "forms_relaxed_by_dft": 1, "bonded_neighbours_Å": {"In18": "N13 2.05, N14 2.05, N22 2.13, N46 2.22"}, "bader_charges_e": {"In18": 1.56}, "gap_eV": {"r²SCAN+rVV10": 3.27, "HSE06-D3(BJ)": 4.01}, "band_edges_from_the_vacuum_eV": {"r²SCAN+rVV10": {"highest_filled": -5.78, "lowest_empty": -2.51}, "HSE06-D3(BJ)": {"highest_filled": -6.25, "lowest_empty": -2.25}}, "dipole_e_Å": 0.91, "positions_Å": "N13 1.36 -0.77 19.34; N14 4.85 -0.77 19.34; In18 3.10 -0.07 18.52; N22 3.10 2.05 18.31; N46 3.10 -0.64 16.38"}, {"state": "In in the third atomic layer", "formula": "Al₇₉InN₈₀H₁₆", "forms_relaxed_by_dft": 1, "bonded_neighbours_Å": {"In34": "N54 2.08, N53 2.08, N38 2.11, N22 2.19"}, "bader_charges_e": {"In34": 1.53}, "gap_eV": {"r²SCAN+rVV10": 3.37, "HSE06-D3(BJ)": 4.11}, "band_edges_from_the_vacuum_eV": {"r²SCAN+rVV10": {"highest_filled": -5.77, "lowest_empty": -2.41}, "HSE06-D3(BJ)": {"highest_filled": -6.25, "lowest_empty": -2.14}}, "dipole_e_Å": 1.01, "positions_Å": "N22 3.10 1.80 18.59; In34 3.10 2.46 16.50; N38 3.10 4.57 16.48; N53 1.40 1.81 15.49; N54 4.81 1.81 15.49"}, {"state": "In in the fourth atomic layer", "formula": "Al₇₉InN₈₀H₁₆", "forms_relaxed_by_dft": 1, "bonded_neighbours_Å": {"In50": "N47 2.08, N46 2.08, N78 2.11, N54 2.12"}, "bader_charges_e": {"In50": 1.56}, "gap_eV": {"r²SCAN+rVV10": 3.41, "HSE06-D3(BJ)": 4.15}, "band_edges_from_the_vacuum_eV": {"r²SCAN+rVV10": {"highest_filled": -5.82, "lowest_empty": -2.41}, "HSE06-D3(BJ)": {"highest_filled": -6.3, "lowest_empty": -2.15}}, "dipole_e_Å": 0.93, "positions_Å": "N46 2.93 -0.68 16.59; N47 6.38 -0.68 16.59; In50 4.66 -0.04 15.62; N54 4.66 2.08 15.58; N78 4.66 -0.67 13.61"}, {"state": "In in the sixth atomic layer", "formula": "Al₇₉InN₈₀H₁₆", "forms_relaxed_by_dft": 1, "bonded_neighbours_Å": {"In82": "N110 2.09, N78 2.09, N77 2.09, N86 2.11"}, "bader_charges_e": {"In82": 1.56}, "gap_eV": {"r²SCAN+rVV10": 3.46, "HSE06-D3(BJ)": 4.2}, "band_edges_from_the_vacuum_eV": {"r²SCAN+rVV10": {"highest_filled": -5.83, "lowest_empty": -2.37}, "HSE06-D3(BJ)": {"highest_filled": -6.32, "lowest_empty": -2.12}}, "dipole_e_Å": 0.94, "positions_Å": "N77 1.38 -0.67 13.90; N78 4.83 -0.67 13.90; In82 3.10 -0.02 12.91; N86 3.10 2.09 12.89; N110 3.10 -0.67 10.93"}]}, "run_times": ["r²SCAN+rVV10 relaxation in our DFT code, with the learned potential PET-MAD choosing the steps, 5 runs (176 atoms): 111 to 264 s each on 16 vCPUs (AMD EPYC, Intel Xeon).", "r²SCAN+rVV10 single point in our DFT code, with a search for lower electronic states, 5 runs (176 atoms): 136 to 146 s each on 16 vCPUs (AMD EPYC).", "rev-vdW-DF2 single point in our DFT code, with a search for lower electronic states, 5 runs (176 atoms): 95 to 122 s each on 16 vCPUs (AMD EPYC, Intel Xeon).", "RPBE single point in our DFT code, with a search for lower electronic states, 5 runs (176 atoms): 80 to 100 s each on 16 vCPUs (AMD EPYC).", "HSE06-D3(BJ) single point in our DFT code, with a search for lower electronic states, 5 runs (176 atoms): 21 to 27 s each on one H200.", "ωB97M-V single point in our DFT code, with a search for lower electronic states, 5 runs (176 atoms): 59 to 71 s each on one H200."]}